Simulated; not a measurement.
{"defect": "interstitial O", "place": "6.5 Å into the Si from interface 1, the upper (001) face of Si under SiO₂", "stack": "Hf₀.₅Zr₀.₅O₂/SiO₂ on Si(001)", "series": ["interstitial O beside site 52 in a stack of HfO₂/SiO₂ on Si(001), and in stacks of the same bonding, by the high-κ layer's share of Zr"], "model": "The clean cell has 289 atoms and is 10.9 × 10.9 Å in the plane. It repeats 16 Å of Si, 6 Å of amorphous SiO₂, 10 Å of amorphous Hf₀.₅Zr₀.₅O₂ and 6 Å of amorphous SiO₂, with no vacuum. The cell is a periodic stack of 16 Å of Si(001), at its own r²SCAN lattice in the plane, and 10 Å of amorphous Hf₀.₅Zr₀.₅O₂, of about 7.5 g/cm³, with 6 Å of amorphous SiO₂ between them on each side. The channel's two faces have 24 Si–O and 4 Si–H bonds, and 2 Si–Si between their own atoms. The film has just enough oxygen to close every shell. The learned potentials NEP89 and PET-MAD melted the film and cooled it over about 160 ps, with restraints that kept the faces' chosen bonds, the layers and a small dipole, and kept it from crystallising. It was chosen from several such quenches for a clean gap and a weak field in the channel, in r²SCAN, as HfO₂/SiO₂ on Si(001), whose elements were then changed. r²SCAN made and undid 12 defects in it, to let it settle, and relaxed its atoms and its period. A real interface has many local structures, and this is only one model.", "method": "Plane-wave PAW DFT in our DFT code, with waves that fade out about a cutoff of 510 eV and end at 561, the one k-point (¼, ¼, ¼) and 0.01 eV of Gaussian smearing. The meta-GGA r²SCAN and the screened hybrid HSE06 each relaxed all the atoms, at a fixed lattice. The learned potential PET-MAD, which knows no charge, relaxed 68 starts near this site and proposed 30 forms. Rough neutral single points, and then the relaxed states' orbitals, suggested which charges could be stable with the Fermi level between about -0.2 and 1.4 eV on HSE06's scale below. No charge past ±4 was tried, nor past ±2 in a cell that differs from the clean one only by an O atom or an added H. r²SCAN relaxed the likeliest forms, and some that were built by rule, with the charge +1, 0 or −2. In each charge that it held, it also relaxed any new form among the lowest two that another learned potential found from those forms and 32 or more distortions. That search had two rounds, whose starts and forms are counted together, repeats included. The second had more and other distortions, and handed up to twice as many forms to r²SCAN. HSE06 relaxed the lowest of them and further starts, with the charge +1 or 0. Each charge's lowest state was then solved again, in every functional, with a free spin and a search for lower electronic states. A charge counts only if it stays at the defect. Its periodic images are removed by this study's own solution of Komsa and Pasquarello's model, with a Gaussian charge and a fitted dipole between layers of calculated permittivity, lined up at the far atoms. As a check, HSE06 relaxed each state again in a cell of twice the area, without that search. A layer's band edges are calculated apart, in the same functional on a k-mesh, and lined up by the potential at its inner atoms. They are the bulk material's, and lack a thin layer's confinement, though a monolayer's are those of the lone sheet. A crystal's have r²SCAN's shift from spin–orbit coupling, which nothing else has, and a glass's lie in the tails of its bands. No energy has vibrations or temperature.", "known_errors": "Against 10 measured levels of dangling bonds at Si and SiC under SiO₂, HSE06 was 0.58 eV off on average (28% of the gap). That failed our check, as it did no better between like cases than predicting no change. On Si its +1/0 levels were on average 0.31 eV too low (28%), and its 0/−1 levels 0.13 eV too high (12%). On SiC those of a C adatom over a second-layer C, which may not be the measured centre, were 2.01 eV too high (62%). Against 46 measured levels of main-group defects in bulk crystals, placed in the middle of such stacks' channels, HSE06 gave a value for 43, and was 0.13 eV off on average (7% of the gap). That missed our marks, but beat predicting no change between like cases. Against 24 measured levels of transition metals placed likewise, HSE06 was 0.18 eV off on average (13% of the gap). That passed our check. Against 9 measured levels in insulators, which are less surely assigned, HSE06 gave a value for 7, and was 0.54 eV off on average (8% of the insulator's calculated gap), mostly too low. That missed our marks, but beat predicting no change between like cases. Against 36 measured valence offsets at insulators, HSE06 was 0.73 eV off on average (36% of their size), mostly too low. That missed our marks, but beat predicting no change between like cases. HSE06's isotropic hyperfine couplings were a median of 22% from 9 measured ones. That missed our marks, but beat predicting no change between like cases. This stack's HSE06 barrier for holes from Si into amorphous SiO₂, as a mean over its interfaces, is 0.60 eV (13%) under the median of 4 laboratories' measurements. This stack's HSE06 barrier for electrons from the valence edge of Si into amorphous SiO₂, as a mean over its interfaces, is 0.63 eV (15%) under the median of 2 laboratories' measurements. A 4×4 k-mesh moved r²SCAN's formation energies of seven defects by up to 0.03 eV (about 1%) in a stack on Si that is 12 Å wide, and a Si vacancy's by 0.18 eV (about 5%) in one of 11 Å. The search for forms had one round unless the method says two, and it can miss a lower one, above all in a glass. After one round, a harder search put some charge over 0.1 eV lower in r²SCAN in 18 of 70 random defects, by 0.55 eV on average (19% of those formation energies) and up to 1.3. After two, a third round did so in 8 of 50 others, by 0.47 eV on average (23% of those formation energies) and up to 1.0. A state with fewer than two unpaired electrons had our DFT code's light search for lower electronic states, and its standard one lowered none of 180 such states. In 139 defects, VASP's r²SCAN levels on the same structures differed by 0.02 eV on average (0.8% of the first layer's HSE06 gap).", "notes": ["A cell of twice the area moves HSE06's energy of charge 0 by +0.16 eV, so the values aren't converged to better than that.", "None of the other charges that were tried gave HSE06 a deep level in that range. This cell can't show a shallow level."], "conventions": "Edges, levels and orbitals count from each functional's own valence edge of Si, where that layer comes nearest to the defect. A formation energy has the Fermi level there, and exchanges atoms with O₂ molecules. Atoms keep their numbers in the clean stack. The near atoms' places count from the defect's centre, with z across the layers. Each is at its periodic image nearest that, so a bond may cross the cell's edge. An IAO charge is an atom's charge in our DFT code's intrinsic atomic orbitals.", "band_edges_eV": {"HSE06": {"Si": {"valence": 0.0, "conduction": 1.13}, "amorphous SiO₂": {"valence": -3.98, "conduction": 3.49}, "amorphous Hf₀.₅Zr₀.₅O₂": {"valence": -3.12, "conduction": 2.19}}, "HISS": {"Si": {"valence": 0.0, "conduction": 1.41}, "amorphous SiO₂": {"valence": -4.47, "conduction": 4.07}, "amorphous Hf₀.₅Zr₀.₅O₂": {"valence": -3.55, "conduction": 2.56}}, "TASK": {"Si": {"valence": 0.0, "conduction": 1.0}, "amorphous SiO₂": {"valence": -3.76, "conduction": 4.74}, "amorphous Hf₀.₅Zr₀.₅O₂": {"valence": -2.85, "conduction": 2.14}}, "r²SCAN": {"Si": {"valence": 0.0, "conduction": 0.76}, "amorphous SiO₂": {"valence": -3.38, "conduction": 2.98}, "amorphous Hf₀.₅Zr₀.₅O₂": {"valence": -2.63, "conduction": 1.59}}, "G₀W₀ from HSE06, in the bulk crystal, on HSE06's scale, with no like correction to the defect's levels": {"known_error": "G₀W₀'s edges aren't shown to be better than the hybrids'. It has no vertex terms or vibrations, its gap of Si is 1.41 eV, or 26% over the 1.12 measured at room temperature, and a start from r²SCAN made seven crystals' gaps 6 to 15% narrower.", "Si": {"valence": -0.55, "conduction": 0.86}}}, "lowest held charges as the Fermi level rises through the gap of Si": {"HSE06": ["0"], "HISS": ["0"], "TASK": ["0"], "r²SCAN": ["0"]}, "charge_states": [{"charge": "0", "formation_energy_eV": {"HSE06": -2.76, "HISS": -3.01, "r²SCAN": -2.93}, "in_HSE06": {"net_spin_moment_mu_B": 0, "atoms": [{"atom": "O290", "bonds_angstrom": {"Si52": 1.61, "Si63": 1.611}, "bond_angles_degrees": [167.0], "iao_charge": -0.92}, {"atom": "Si52", "bonds_angstrom": {"O290": 1.61, "Si60": 2.326, "Si44": 2.329, "Si47": 2.345}, "bond_angles_degrees": [98.7, 101.7, 108.3, 113.8, 115.4, 116.3], "iao_charge": 0.57, "iao_charge_in_the_clean_stack": 0.0}, {"atom": "Si63", "bonds_angstrom": {"O290": 1.611, "Si53": 2.323, "Si71": 2.329, "Si66": 2.331}, "bond_angles_degrees": [98.9, 101.6, 107.2, 114.0, 115.8, 116.4], "iao_charge": 0.57, "iao_charge_in_the_clean_stack": 0.0}], "new_bonds_angstrom": {"Si52–O290": 1.61, "Si63–O290": 1.61}, "broken_bonds_angstrom": {"Si52–Si63": 3.2}, "largest_move_of_a_host_atom_angstrom": {"within 5 Å": 0.44, "beyond": 0.14}, "included_correction_for_periodic_images_eV": 0.0, "near_atoms_angstrom": {"O290": [0.0, 0.0, 0.0], "Si52": [-0.79, 1.05, -0.93], "Si63": [1.05, -0.8, 0.93], "Si44": [-2.06, -0.46, -2.17], "Si66": [-0.46, -2.02, 2.22], "Si53": [2.26, -1.99, -0.66], "Si60": [-1.97, 2.29, 0.64], "Si71": [2.25, 0.79, 2.13], "Si47": [0.79, 2.3, -2.13], "Si58": [-1.85, -3.19, 0.67], "Si49": [-3.26, -1.85, -0.69], "Si67": [-3.22, 0.82, 2.02], "Si45": [0.78, -3.22, -2.03], "Si76": [-1.82, -0.5, 3.41], "Si34": [-0.61, -1.86, -3.38], "Si68": [-0.47, 3.53, 2.0], "Si48": [3.54, -0.52, -2.01]}}, "change of HSE06's formation energy in a cell of twice the area, eV": 0.16, "higher_forms_without_the_electronic_search": {"r²SCAN": [{"eV_higher": 0.1, "net_spin_moment_mu_B": 0, "new_bonds_angstrom": {"Si34–O290": 1.62, "Si44–O290": 1.62}, "broken_bonds_angstrom": {"Si34–Si44": 3.16}}, {"net_spin_moment_mu_B": 0, "new_bonds_angstrom": {"Si47–O290": 1.62, "Si52–O290": 1.62}, "broken_bonds_angstrom": {"Si47–Si52": 3.18}}]}}], "to_add_to_HSE06's_formation_energies_eV": {"with O from amorphous SiO₂ that is in equilibrium with the element Si": 4.29}, "charges_tried_and_not_held": {"HSE06": {"+1": "a hole lay in the stack's own filled states, wholly or in part"}, "r²SCAN": {"+1": "a hole lay in the stack's own filled states, wholly or in part", "−2": "an electron lay in the stack's own empty states, wholly or in part"}}, "agreement_of_the_functionals": {"formation_energies_of_one_sign": "1 of 1"}, "run_times": ["r²SCAN relaxation in our DFT code, 8 runs (289 to 290 atoms): 153 to 815 s each on 16 vCPUs (AMD EPYC, AMD EPYC 9755, Intel Xeon).", "search of the defect's forms with the learned potential PET-MAD, 2 runs (290 atoms): 596 to 827 s each on 16 vCPUs (AMD EPYC).", "r²SCAN single point with a search for lower states in our DFT code, 2 runs (289 to 290 atoms): 189 to 410 s each on 32 vCPUs (AMD EPYC).", "r²SCAN rough single points on the proposed forms in our DFT code, 8 runs (290 atoms): 134 to 639 s each on 16 vCPUs (AMD EPYC, Intel Xeon).", "relaxations with a learned potential, and not DFT, 2 runs (290 atoms): 7 to 9 s each on one shared H100.", "HSE06 relaxation in our DFT code, 3 runs (289 to 290 atoms): 324 to 763 s each on 32 vCPUs (AMD EPYC).", "HSE06 single point with a search for lower states in our DFT code, 2 runs (289 to 290 atoms): 1,316 to 2,241 s each on 32 vCPUs (AMD EPYC).", "HISS single point with a search for lower states in our DFT code, 2 runs (289 to 290 atoms): 1,552 to 2,139 s each on 32 vCPUs (AMD EPYC).", "TASK single point with a search for lower states in our DFT code, 2 runs (289 to 290 atoms): 173 to 350 s each on 32 vCPUs (AMD EPYC, Intel Xeon).", "HSE06 relaxation in our DFT code (578 atoms): 70 s on one H200.", "HSE06 relaxation in our DFT code (579 atoms): 88 s on one H100."]}